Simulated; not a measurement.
{"formula": "Sr3AsN", "space_group": "Imma", "property": "orbital make-up of the electronic states", "method": {"name": "r²SCAN+rVV10, with Löwdin's projections of the states", "program": "our DFT code", "known_error": "In our tests on 61 crystals, our DFT code and VASP agreed within 0.05 eV on a centre and 1 point on a share nine times in ten, but another choice of orbitals often changes a share by 10 to 60% of itself, and typically moves a centre by 0.1 eV, or by 0.3 for an early metal's d and 0.7 for a metal's p."}, "notes": ["Our DFT code projects the states on free atoms' orbitals, made orthogonal by Löwdin's method, and our own script averages over energy, so counts and shares are approximate.", "A shell's centre is the mean energy of the middle 80% of its filled states, over all its element's atoms, and its marks are the means around their 10% and 90% points. Its count includes its share of the bonds, so a formally empty shell has one too.", "What a shell has below the lowest energy that is counted, as in the 2s bands of N, O and F, is left out, so its count can be short.", "Energies are from the valence-band top, and states are counted down to −12 eV, or −17 for As 4s. A shell may have gaps between its marks, so its centre is a mean and needn't be a level. Weight in a distant band can pull a mark far out, and the centre too.", "The shares of the highest filled and the lowest empty state are means over any states that are degenerate with them. Those within 0.3 eV can differ, since a flatter band nearby can outweigh that state.", "The rest of the states lies in shells that aren't named, such as most elements' outer s, or in no orbital, as between the atoms. Most metals' empty p shells aren't projected on, so their neighbours' counts and shares take in part of that weight.", "The empty d shell of Sr is projected on for the shares, and not for the counts.", "The d shell of Sr is wide enough to take in part of the neighbours' states, so its weight in the filled states can be too high."], "caution": "The crystal's structure or ground state is in some doubt; see the notes after the results.", "values": {"filled_shells": {"As 4s": {"electrons_per_atom": 1.8, "centre_eV": -9.71, "lower_mark_eV": -9.8, "upper_mark_eV": -9.7}, "As 4p": {"electrons_per_atom": 4.9, "centre_eV": -1.68, "lower_mark_eV": -2.4, "upper_mark_eV": -1.2}, "N 2p": {"electrons_per_atom": 4.9, "centre_eV": -1.06, "lower_mark_eV": -2.1, "upper_mark_eV": -0.4}}, "shares_within_0.3_eV_of_the_valence_band_top_percent": {"N 2p": 79, "Sr 4d": 11, "As 4p": 5, "the rest": 6}, "shares_within_0.3_eV_of_the_conduction_band_bottom_percent": {"Sr 4d": 86, "As 4p": 2, "As 4s": 1, "the rest": 11}, "shares_of_the_highest_filled_state_percent": {"N 2p": 85, "As 4p": 4, "Sr 4d": 4, "the rest": 6}, "shares_of_the_lowest_empty_state_percent": {"Sr 4d": 80, "As 4s": 4, "the rest": 16}}, "structure": {"cell": {"a": 7.136, "b": 10.107, "c": 7.205}, "sites": [["Sr", "4e", 0, 0.25, 0.0685], ["Sr", "8g", 0.25, 0.5366, 0.25], ["As", "4e", 0, 0.25, 0.5055], ["N", "4a", 0, 0, 0]], "relaxed_in": "r²SCAN+rVV10", "starting_structure": "a calculated one from the Alexandria database"}, "ground_state": {"method": "r²SCAN+rVV10", "program": "our DFT code", "energy_above_hull_meV_per_atom": 9, "magnetic_order": "none"}, "notes_on_the_results": {"notes": ["The remaining notes are on the crystal's structure and ground state.", "The crystal lies 9 meV per atom above another structure of this formula, one built by analogy with a form of Ca₃AsN, in space group Pnma.", "At its size, the gap in r²SCAN+rVV10 is typically 20 to 40% too narrow, by our tests, and can be under half the real one."]}, "run_times": {"this_property": ["Our DFT code, r²SCAN+rVV10 single point with density of states, 2 runs (10 atoms, 5×5×5 k-mesh, 10×10×10 k-mesh for the density of states): 22 to 31 s each on 16 vCPUs (AMD EPYC).", "Of these, the runs added for the analysis of the shells (methods run: r²SCAN+rVV10) used 5.9 vCPU-minutes.", "Of these, the runs added for the analysis of the band edges (methods run: r²SCAN+rVV10) used 8.3 vCPU-minutes.", "A calculation may also rest on runs that weren't added for it."]}}